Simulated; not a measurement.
{"formula": "CrNi14Zn", "space_group": "P4/mmm", "property": "plasma frequency and Fermi velocity", "method": {"name": "r²SCAN", "program": "The DFT code and BoltzTraP2 26.3.1", "known_error": "In our tests on 28 metals, its plasma frequencies missed the measured ones by 13% in the median and were mostly too high, most of all in the magnets Fe and FeSn, at 1.7 and 2.6 times the measured."}, "notes": ["BoltzTraP2 interpolated the bands from 1869 irreducible k-points. The sums over the Fermi surface are at 300 K, without spin–orbit coupling. The plasma frequency is Drude's, unscreened. All electrons are taken to have one mean free path λ, which isn't calculated. Correlations that make electrons heavier are left out.", "These are the figures of the magnetic order that is given, and can change much with that order.", "The remaining notes are on the crystal's structure and ground state.", "r²SCAN puts the magnetic metals Cr, Fe and Co too low in energy beside many of their compounds, so one that has been made can seem unstable, most of all where that element is among its competing phases.", "r²SCAN can give a metal moments that are too large, or that the real one lacks, and can choose the wrong order."], "structure": {"cell": {"a": 4.954, "c": 7.032}, "sites": [["Cr", "1a", 0, 0, 0], ["Ni", "1b", 0, 0, 0.5], ["Ni", "1d", 0.5, 0.5, 0.5], ["Ni", "2e", 0, 0.5, 0.5], ["Ni", "2f", 0, 0.5, 0], ["Ni", "8r", 0.2491, 0.2491, 0.2551], ["Zn", "1c", 0.5, 0.5, 0]], "relaxed_in": "r²SCAN", "starting_structure": "a calculated one from the Alexandria database"}, "values": {"plasma_frequency_eV": 4.26, "rms_fermi_velocity_1e5_m_per_s": 2.77, "resistivity_times_mean_free_path_1e-16_ohm_m2": 9.48, "lowest_plasma_frequency_eV": 3.64, "highest_plasma_frequency_eV": 4.54, "resistivity_times_mean_free_path_along_best_axis_1e-16_ohm_m2": 8.71, "resistivity_times_mean_free_path_along_worst_axis_1e-16_ohm_m2": 11.5, "spin_polarisation_of_current_percent": 19}, "ground_state": {"method": "r²SCAN", "program": "dft", "energy_above_hull_meV_per_atom": 20, "magnetic_order": "ferrimagnetic"}, "notes_on_the_results": {"notes": ["The plasma frequency is 4.54 eV in the ab plane and 3.64 along c, with a root mean square of 4.26.", "The resistivity times λ is 8.71 × 10⁻¹⁶ Ω m² in the ab plane and 11.5 along c, with a harmonic mean of 9.48.", "The mean plasma frequency is 3.28 eV for the majority spin and 2.72 eV for the minority spin, which add in squares. In these sums the two spins have 0.17 and 0.81 states per eV and atom, with root-mean-square velocities of 5.18 and 1.94 × 10⁵ m/s. With one relaxation time, the current's spin polarisation is 19%, in favour of the majority spin."]}, "run_times": {"this_property": ["r²SCAN single point with band energies, 22 runs (16 atoms, 1,210 k-points, spin-polarised): from 29 s (bands at 60 k-points) to 2.2 min (bands at 267 k-points) on 16 vCPUs, summing to 33 min.", "BoltzTraP2, band interpolation and Boltzmann transport, 5 runs (16 atoms, 29 bands): from 13 s (60 irreducible k-points) to 39 s (1,869 irreducible k-points) on 4 vCPUs (Intel Xeon), summing to 1.9 min.", "Together these used 8.9 vCPU-hours."]}}